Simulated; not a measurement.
{"material": "amorphous Si₄₁H₃₂C₂₇ at 2.045 g/cm³", "family": "covalent amorphous films", "design": {"base": "Si", "second": "C", "second_percent": 27, "third": "H", "third_percent": 32, "fourth": null, "fourth_percent": 0, "packing": 90}, "nominal_atomic_percent": {"C": 27.0, "H": 32.0, "Si": 41.0}, "method": "One cell of this glass, which learned potentials quenched from the melt and DFT then relaxed. One cell's values scatter about the glass's. Springs hindered gas molecules from forming while it was hot, and where there is Si they also hinder any O from bonding to C or H. The density is an input. So fast a quench leaves far more dangling bonds than a real film has, and the composition may really crystallise or unmix. VASP then calculated the cells in r²SCAN+rVV10 at one k-point, without spin. A cell counts as relaxed if no force is over 0.15 eV/Å. A learned potential proposes how the ions follow a strain or a field, and directions in which it slides are pinned. That can leave one cell's modulus a fifth too high. The moduli are Voigt's averages, an upper bound. Neighbours are counted within 0.4 Å of the sum of their covalent radii but not across four-membered rings, and their means are over the atoms other than hydrogen. The mean bond length averages each kind of bond's median, and leaves out bonds to hydrogen. The formation energy is from the elements' crystals and molecules, whose runs had their own cutoff and k-meshes, with no correction. The electrons' responses are plain r²SCAN's. The spectrum is of independent electrons on a finer mesh, with the empty bands raised by HSE06's shift. The index is at 633 nm, from ε∞ in a finite field, with that spectrum's dispersion. A defect's absorption can pull a cell's index below √ε∞.", "check_against_measurements": {"summary": "Against measurements on deposited films, at their measured densities, this method's mean error, and its root-mean-square error in a change, were: Young's modulus 15% high and 31% (9 cases, and 4 with no value); index 31% high and 76% (10 cases, and 7 with no value); dielectric constant κ 4% low and 23% (13 cases, and 1 with no value). Over amorphous materials of all sorts, they were 1% high and 2% for 50 bond lengths, and 1% high and 13% for 53 coordination numbers. The index did no better than predicting no change. No formation energy or thermal conductivity was compared.", "properties": {"Young's modulus": {"bar": "missed, with an error in a change of 31%, against a bar of 22% and 143% for predicting no change", "least_change_taken_as_resolved": "37%"}, "dielectric constant κ": {"bar": "missed, with an error in a change of 23%, against a bar of 15% and 40% for predicting no change", "least_change_taken_as_resolved": "27%"}, "mean bond length": {"bar": "missed, with an error in a change of 2.7% among films, against a bar of 2% and 22% for predicting no change", "least_change_taken_as_resolved": "4%"}, "mean coordination number": {"bar": "missed, with an error in a change of 13% (15% among films), against a bar of 10% and 69% for predicting no change", "least_change_taken_as_resolved": "17%"}}, "failed": {"refractive index": "an error in a change of 76%, against a bar of 3.5% and 18% for predicting no change"}}, "caution": "Some of these results are doubtful; see the notes after them.", "atoms_in_the_cell": {"C": 34, "H": 40, "Si": 52}, "density_g_per_cm3": 2.045, "youngs_modulus_gpa": 106.319, "mean_coordination": 3.907, "mean_bond_length_angstrom": 1.952, "formation_energy_ev_per_atom": 0.066, "pressure_gpa": -3.203, "static_dielectric_constant": 7.664, "refractive_index": 2.482, "bulk_modulus_gpa": 54.515, "shear_modulus_gpa": 45.244, "electronic_dielectric_constant": 5.452, "hse06_gap_between_levels_at_gamma_ev": 1.894, "failures": [], "structure_from_the_learned_potential": {"cubic_cell_side_angstrom": 11.573, "positions_angstrom": {"C": [[1.379, 7.937, 2.359], [6.028, 8.043, 4.652], [6.778, 9.507, 6.908], [7.329, 2.369, 2.233], [2.232, 2.417, 6.485], [1.758, 5.09, 1.759], [4.275, 2.144, 4.802], [0.294, 5.758, 4.389], [4.377, 6.696, 2.398], [7.564, 7.455, 2.038], [7.245, 2.688, 5.407], [5.096, 0.85, 7.019], [4.589, 6.908, 7.256], [1.635, 2.845, 3.501], [8.523, 9.797, 4.239], [3.988, 9.559, 2.731], [9.084, 6.931, 4.405], [2.767, 7.889, 4.94], [7.077, 10.568, 1.613], [3.328, 4.992, 4.671], [5.047, 3.988, 7.061], [4.317, 3.585, 2.096], [6.437, 5.057, 4.062], [1.768, 2.205, 0.602], [3.385, 0.686, 2.417], [8.226, 4.729, 0.57], [7.429, 5.986, 6.818], [10.844, 3.148, 1.147], [6.245, 5.393, 9.688], [2.89, 11.011, 5.218], [10.27, 9.295, 2.313], [9.369, 3.987, 3.486], [10.462, 6.294, 1.705], [6.003, 11.435, 4.249]], "H": [[8.877, 7.285, 11.264], [4.372, 9.134, 9.009], [5.486, 10.703, 9.163], [10.884, 11.566, 7.902], [8.581, 8.349, 8.615], [4.738, 10.313, 0.139], [9.104, 0.19, 0.288], [8.916, 1.33, 7.224], [2.748, 7.144, 0.175], [2.112, 11.011, 0.315], [2.35, 0.395, 2.707], [8.011, 9.986, 10.645], [11.222, 0.969, 10.965], [3.539, 5.145, 9.081], [11.566, 3.158, 10.022], [6.935, 0.543, 10.871], [2.409, 7.831, 8.731], [0.232, 10.916, 6.012], [8.318, 4.068, 8.495], [1.754, 3.821, 8.785], [9.198, 0.642, 9.479], [3.313, 4.301, 11.171], [6.507, 8.148, 9.939], [3.885, 0.756, 11.09], [10.558, 10.258, 9.871], [1.697, 1.427, 9.019], [6.6, 2.4, 8.762], [9.539, 9.268, 6.58], [5.34, 1.627, 0.511], [7.282, 0.2, 8.188], [4.324, 7.177, 10.278], [11.477, 2.521, 7.875], [8.868, 6.265, 9.194], [1.278, 9.328, 6.651], [9.764, 7.381, 7.103], [2.133, 5.995, 6.861], [4.261, 2.444, 9.146], [11.506, 8.207, 0.019], [0.354, 4.949, 7.209], [0.19, 5.23, 11.114]], "Si": [[7.276, 6.826, 3.791], [10.168, 5.721, 3.463], [3.653, 3.548, 5.826], [2.876, 0.711, 0.591], [1.366, 2.565, 8.113], [0.007, 4.962, 0.992], [1.008, 11.369, 4.833], [4.684, 5.061, 3.284], [0.553, 2.08, 2.125], [7.796, 11.134, 11.566], [0.961, 7.591, 4.199], [11.241, 11.124, 2.867], [0.952, 2.123, 5.047], [6.837, 9.784, 4.999], [3.466, 2.336, 3.193], [10.366, 3.117, 4.952], [9.184, 6.384, 6.185], [7.541, 3.536, 3.749], [11.289, 7.981, 1.474], [5.289, 2.394, 8.071], [6.748, 4.391, 11.244], [8.762, 6.439, 0.913], [7.244, 0.483, 2.827], [9.151, 0.016, 4.085], [0.131, 2.344, 11.241], [7.788, 5.452, 8.604], [1.683, 4.709, 3.632], [4.804, 5.348, 8.347], [2.669, 9.357, 6.123], [9.85, 11.056, 8.832], [6.056, 11.027, 7.839], [4.298, 8.032, 3.747], [11.083, 5.043, 5.996], [3.448, 0.992, 6.087], [5.817, 7.427, 1.276], [3.219, 6.401, 5.939], [5.852, 1.406, 5.336], [5.345, 9.7, 1.353], [6.184, 7.593, 6.515], [2.094, 9.631, 2.35], [2.819, 3.801, 0.908], [6.549, 4.466, 5.949], [8.543, 9.483, 7.662], [4.166, 11.112, 3.691], [5.771, 7.013, 10.561], [8.319, 9.289, 2.371], [9.015, 3.421, 1.665], [10.018, 8.611, 4.151], [2.61, 6.734, 1.592], [8.808, 1.708, 5.793], [5.816, 2.838, 1.196], [3.624, 8.34, 8.029]]}}, "structure_relaxed_by_dft": {"cubic_cell_side_angstrom": 11.573, "positions_angstrom": {"C": [[1.371, 7.949, 2.415], [6.03, 8.037, 4.671], [6.8, 9.499, 6.93], [7.338, 2.364, 2.248], [2.214, 2.399, 6.476], [1.759, 5.113, 1.757], [4.262, 2.135, 4.783], [0.291, 5.741, 4.401], [4.375, 6.688, 2.415], [7.557, 7.451, 2.046], [7.241, 2.683, 5.421], [5.088, 0.84, 7.003], [4.599, 6.894, 7.265], [1.632, 2.843, 3.484], [8.532, 9.79, 4.26], [4.005, 9.535, 2.743], [9.081, 6.917, 4.407], [2.745, 7.883, 4.973], [7.065, 10.561, 1.612], [3.32, 4.987, 4.661], [5.02, 3.978, 7.047], [4.321, 3.576, 2.082], [6.435, 5.049, 4.074], [1.776, 2.265, 0.563], [3.358, 0.674, 2.378], [8.174, 4.731, 0.624], [7.425, 5.979, 6.824], [10.844, 3.154, 1.129], [6.229, 5.366, 9.683], [2.88, 10.996, 5.195], [10.266, 9.288, 2.333], [9.39, 3.968, 3.508], [10.462, 6.297, 1.715], [6.001, 11.436, 4.244]], "H": [[8.877, 7.285, 11.266], [4.42, 9.13, 9.008], [5.483, 10.719, 9.176], [10.923, 0.036, 7.943], [8.596, 8.379, 8.653], [4.721, 10.298, 0.143], [9.124, 0.157, 0.332], [8.947, 1.271, 7.205], [2.752, 7.225, 0.213], [2.11, 11.137, 0.108], [2.318, 0.399, 2.673], [8.005, 10.01, 10.619], [11.262, 0.962, 10.96], [3.512, 5.139, 9.084], [11.522, 3.156, 9.983], [6.968, 0.591, 10.897], [2.436, 7.833, 8.708], [0.181, 10.86, 5.939], [8.325, 4.048, 8.487], [1.737, 3.8, 8.786], [9.21, 0.707, 9.492], [3.33, 4.36, 11.162], [6.514, 8.128, 9.967], [3.959, 0.885, 11.089], [10.549, 10.305, 9.907], [1.677, 1.401, 9.009], [6.612, 2.404, 8.716], [9.558, 9.318, 6.607], [5.377, 1.546, 0.593], [7.284, 0.233, 8.175], [4.314, 7.171, 10.268], [11.453, 2.512, 7.879], [8.861, 6.258, 9.211], [1.301, 9.361, 6.698], [9.701, 7.413, 7.102], [2.162, 5.933, 6.892], [4.259, 2.438, 9.151], [11.531, 8.193, 0.035], [0.357, 4.927, 7.223], [0.2, 5.246, 11.1]], "Si": [[7.273, 6.82, 3.802], [10.168, 5.709, 3.472], [3.629, 3.538, 5.813], [2.885, 0.769, 0.523], [1.347, 2.545, 8.106], [0.011, 4.984, 0.984], [0.988, 11.353, 4.794], [4.682, 5.046, 3.282], [0.575, 2.106, 2.087], [7.802, 11.138, 11.567], [0.962, 7.568, 4.221], [11.228, 11.121, 2.817], [0.954, 2.095, 5.031], [6.841, 9.779, 5.017], [3.455, 2.326, 3.17], [10.379, 3.1, 4.983], [9.183, 6.38, 6.197], [7.549, 3.529, 3.764], [11.296, 7.985, 1.492], [5.277, 2.384, 8.061], [6.74, 4.34, 11.234], [8.763, 6.443, 0.923], [7.242, 0.48, 2.833], [9.153, 0.013, 4.07], [0.131, 2.357, 11.207], [7.787, 5.436, 8.608], [1.678, 4.705, 3.626], [4.779, 5.326, 8.346], [2.682, 9.362, 6.141], [9.862, 11.108, 8.855], [6.063, 11.037, 7.851], [4.299, 8.017, 3.771], [11.076, 5.033, 6.021], [3.439, 0.99, 6.061], [5.805, 7.409, 1.289], [3.222, 6.385, 5.95], [5.842, 1.406, 5.326], [5.341, 9.694, 1.355], [6.195, 7.585, 6.53], [2.096, 9.64, 2.232], [2.826, 3.84, 0.891], [6.537, 4.459, 5.954], [8.566, 9.515, 7.699], [4.16, 11.104, 3.673], [5.758, 6.987, 10.557], [8.311, 9.287, 2.382], [9.024, 3.407, 1.688], [10.005, 8.587, 4.172], [2.607, 6.76, 1.622], [8.801, 1.682, 5.79], [5.825, 2.808, 1.202], [3.658, 8.351, 8.026]]}}, "notes_on_the_results": {"known_limit": "A later test found that the cells of amorphous Si₄₁H₃₂C₂₇ at 2.045 g/cm³ (a packing of 90) have partly unmixed. On average, H is 55% of the atoms in a cell's richer half and 12% in the other, where a random mix would give about 39% and 26%. The means over the cells may therefore depend on their size, and needn't be a uniform film's. "}, "run_times": ["melt and quenches on learned NEPs in LAMMPS, and an anneal on PET-MAD-S 1.6, 6 runs (126 to 132 atoms): 7,404 to 9,165 s each on 4 vCPUs (AMD EPYC).", "r²SCAN+rVV10 relaxation in VASP, 6 runs (126 to 132 atoms): 636 to 1,867 s each on 16 vCPUs (AMD EPYC, Intel Xeon).", "r²SCAN response to a field in VASP, 4 runs (126 to 130 atoms): 499 to 2,961 s each on 16 vCPUs (AMD EPYC, Intel Xeon).", "r²SCAN+rVV10 force constants in VASP, 4 runs (126 to 130 atoms): 638 to 1,234 s each on 16 vCPUs (AMD EPYC, Intel Xeon).", "r²SCAN+rVV10 elastic constants in VASP, 6 runs (126 to 132 atoms): 880 to 1,543 s each on 16 vCPUs (AMD EPYC, Intel Xeon).", "HSE06 levels in VASP, 4 runs (126 to 130 atoms): 95 to 161 s each on 16 vCPUs (AMD EPYC, Intel Xeon).", "r²SCAN optical spectrum in VASP, 4 runs (126 to 130 atoms): 324 to 617 s each on 16 vCPUs (AMD EPYC, Intel Xeon)."]}